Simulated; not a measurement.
{"formula": "Ba2MnSe3", "space_group": "Cmcm", "property": "altermagnetism and spin splitting", "method": {"name": "r²SCAN+rVV10", "program": "dft", "known_error": "Its classing of a given order agreed with a second analysis for all 137 antiferromagnets in our tests, so it is as sure as the calculated order and structure."}, "notes": ["In the calculated order, spins are opposed in all of the Mn–Mn pairs at 4.42 Å and in none at 6.36 Å. The real crystal's pattern can be another.", "The remaining notes are on the crystal's structure and ground state.", "Without a U, the gap in r²SCAN+rVV10 of a compound with moments on an open d shell can be several times too narrow.", "r²SCAN+rVV10 can choose the wrong magnetic order, or give one to a crystal that really has none."], "structure": {"cell": {"a": 4.423, "b": 13.909, "c": 12.553}, "sites": [["Ba", "4a", 0, 0, 0], ["Ba", "4c", 0, 0.2519, 0.25], ["Mn", "4c", 0, 0.5361, 0.25], ["Se", "4c", 0, 0.9346, 0.25], ["Se", "8f", 0, 0.3535, 0.5933]], "relaxed_in": "r²SCAN+rVV10", "starting_structure": "a calculated one from the Open Quantum Materials Database"}, "values": {"is_altermagnet": false, "largest_spin_moment_within_a_sphere_μB": 4.17}, "ground_state": {"method": "r²SCAN+rVV10", "program": "dft", "energy_above_hull_meV_per_atom": 79, "magnetic_order": "antiferromagnetic"}, "notes_on_the_results": {"notes": ["It isn't an altermagnet, since a translation takes one spin's atoms to the other's, which makes the two spins' bands the same at every k-point. None of the orders that were searched is one.", "The remaining notes are on the crystal's structure and ground state.", "The crystal lies 79 meV per atom above another structure of this formula, a measured one (COD 4344296) in space group Pnma."]}}